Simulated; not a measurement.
{"material": "amorphous Hf₀.₇Ta₀.₃O₁.₈₄N₀.₂ on GaN", "family": "amorphous insulators on GaN and silicon carbide", "design": {"channel": "GaN", "host": "Hf", "guest": "Ta", "share": 0.3, "nitrogen": 0.1}, "what": "one cell of amorphous Hf₀.₇Ta₀.₃O₁.₈₄N₀.₂", "formula": "Hf23Ta10N6O62", "method": "Quenched from the melt with the learned potential PET-MAD, which also gave the vibrations, and relaxed with its cell in r²SCAN (our DFT code). The gap with vibrations is from one snapshot, so its difference from the gap at rest is noisy. A gap is at Γ. It passes over one filled level for every 20 anions, and up to as many empty ones that are spread over fewer than ten atoms. The optical permittivity is from r²SCAN in VASP.", "check_against_measurements": {"summary": "Barriers for holes were compared with 18 photoemission values from three groups, mostly of simple oxides on GaN. A change of insulator within one group's values was 0.63 eV off, against 1.03 eV for predicting no change, but among the metal oxides alone it was hardly better than predicting no change. Barriers for electrons failed the same check (1.6 eV off, no better than no change), and oxynitrides, the interface's own dipole and the other properties are unchecked.", "properties": {"barrier for holes": {"bar": "missed, with an error in a change of 0.63 eV, where 0.5 was allowed and predicting no change gives 1.03", "least_change_taken_as_resolved": "0.65 eV"}}, "failed": {"barrier for electrons": "an error in a change of 1.63 eV, against a bar of 0.50 and 1.60 for predicting no change"}}, "known_limit": "Against 12 measured cases on GaN and SiC, ten of this method's conduction edges were within about 0.8 eV, as often high as low. MgO's was about 3 eV too low, and that of an oxide of Al and Ti 1.5 eV too high. So a change in the barrier for electrons between insulators was no better than predicting none.", "caveats": ["By our own rule, a cell is partly crystallised if its cations' strongest Bragg peak is over half a perfect crystal's. Glassy ones have 0.15 to 0.4 of it, and some lie between.", "The hybrid's gaps of these glasses can miss those of real films by about 2 eV either way. Silica's is 9.9 eV against a measured 8.9 (Afanas'ev and Stesmans, 2000), and MgO's barriers on GaN are 2.3 eV for holes and 0.1 for electrons, against a measured 1.2 and 2.8 (Supardan and colleagues, 2019)."], "quench_ps": 14.1, "partly_crystallised": false, "density_g_cm3": 8.713, "optical_permittivity_zz": 4.355, "gap_ev": {"r2scan": 3.732, "hse06": 4.652, "dielectric_dependent_pbe0": 5.238, "dielectric_dependent_pbe0_with_vibrations": 5.234}, "cations": {"Hf": {"anions_around": 6.304, "median_bond_angstrom": 2.123}, "Ta": {"anions_around": 5.9, "median_bond_angstrom": 1.996}}, "largest_force_left_ev_angstrom": 0.048, "structure_from_learned_potential": {"lattice_angstrom": [[11.011, 0.0, 0.0], [0.0, 11.011, 0.0], [0.0, 0.0, 11.011]], "sites_fractional": [["O", 0.9145, 0.3779, 0.823], ["Hf", 0.1016, 0.4576, 0.2865], ["Hf", 0.1945, 0.4909, 0.7811], ["Hf", 0.7597, 0.8771, 0.1197], ["O", 0.1463, 0.3288, 0.875], ["O", 0.5972, 0.7571, 0.4357], ["O", 0.2352, 0.0021, 0.1427], ["Hf", 0.0096, 0.3916, 0.9942], ["Hf", 0.9708, 0.9912, 0.8587], ["Ta", 0.5098, 0.8192, 0.9089], ["O", 0.6296, 0.4328, 0.7621], ["O", 0.1342, 0.0614, 0.9438], ["Hf", 0.7882, 0.1821, 0.0101], ["Ta", 0.2184, 0.1755, 0.8107], ["O", 0.9779, 0.5177, 0.1373], ["O", 0.271, 0.2727, 0.6767], ["O", 0.407, 0.5907, 0.3172], ["O", 0.6343, 0.1014, 0.917], ["Hf", 0.6272, 0.3006, 0.5895], ["N", 0.6068, 0.4813, 0.4857], ["Ta", 0.7825, 0.5403, 0.0831], ["Hf", 0.3176, 0.7257, 0.4487], ["O", 0.1117, 0.4499, 0.6171], ["O", 0.4733, 0.7595, 0.099], ["O", 0.2579, 0.1261, 0.4743], ["O", 0.1295, 0.3241, 0.1479], ["O", 0.0494, 0.1389, 0.7499], ["O", 0.507, 0.6601, 0.855], ["O", 0.187, 0.6613, 0.6989], ["Hf", 0.069, 0.681, 0.073], ["N", 0.7126, 0.6722, 0.6715], ["O", 0.9333, 0.7493, 0.4928], ["Ta", 0.2081, 0.854, 0.6875], ["O", 0.1564, 0.7863, 0.523], ["O", 0.5322, 0.3281, 0.9702], ["O", 0.7963, 0.8424, 0.3056], ["O", 0.2969, 0.8343, 0.8419], ["Hf", 0.8562, 0.7978, 0.6556], ["O", 0.6641, 0.1761, 0.1392], ["O", 0.1883, 0.5894, 0.4273], ["N", 0.5192, 0.0205, 0.4152], ["O", 0.9456, 0.6251, 0.687], ["Ta", 0.6636, 0.924, 0.4074], ["O", 0.4774, 0.2635, 0.483], ["O", 0.852, 0.7161, 0.1142], ["O", 0.3393, 0.8139, 0.2975], ["Hf", 0.9117, 0.2486, 0.6965], ["O", 0.8193, 0.4036, 0.6035], ["O", 0.8153, 0.3703, 0.0512], ["Hf", 0.6795, 0.0399, 0.7465], ["O", 0.7376, 0.9251, 0.5674], ["N", 0.0417, 0.886, 0.7178], ["Ta", 0.2254, 0.902, 0.9928], ["O", 0.8544, 0.0074, 0.0394], ["O", 0.6274, 0.5451, 0.0306], ["O", 0.6067, 0.9199, 0.2141], ["O", 0.1978, 0.5625, 0.1789], ["O", 0.5126, 0.345, 0.2564], ["O", 0.1044, 0.5502, 0.9315], ["Hf", 0.1102, 0.1445, 0.1292], ["O", 0.4168, 0.6329, 0.5764], ["O", 0.0074, 0.104, 0.2642], ["O", 0.9737, 0.2073, 0.0213], ["O", 0.3407, 0.1793, 0.9261], ["O", 0.8126, 0.9092, 0.7958], ["Hf", 0.7961, 0.4406, 0.4142], ["Hf", 0.4944, 0.1604, 0.0193], ["Hf", 0.1766, 0.2737, 0.5231], ["Ta", 0.5855, 0.639, 0.5569], ["O", 0.752, 0.063, 0.3431], ["Hf", 0.4245, 0.9326, 0.1959], ["O", 0.8461, 0.5775, 0.926], ["O", 0.9694, 0.5417, 0.416], ["Hf", 0.9002, 0.6975, 0.3139], ["O", 0.5481, 0.9096, 0.7708], ["Hf", 0.4007, 0.0628, 0.56], ["O", 0.2673, 0.0318, 0.7141], ["O", 0.0526, 0.848, 0.9736], ["Hf", 0.5868, 0.1802, 0.3099], ["O", 0.999, 0.2157, 0.5269], ["O", 0.5375, 0.1421, 0.6689], ["Hf", 0.4396, 0.4217, 0.3875], ["N", 0.2427, 0.7568, 0.0752], ["O", 0.3951, 0.5258, 0.037], ["O", 0.3517, 0.8805, 0.5639], ["O", 0.7709, 0.5564, 0.2689], ["O", 0.9367, 0.3428, 0.3202], ["O", 0.3688, 0.4636, 0.8014], ["Ta", 0.3596, 0.6403, 0.1524], ["O", 0.0509, 0.7416, 0.2433], ["O", 0.6621, 0.8308, 0.9769], ["O", 0.2429, 0.3681, 0.382], ["Hf", 0.8918, 0.1784, 0.3805], ["Ta", 0.507, 0.4809, 0.8998], ["Hf", 0.802, 0.5234, 0.7557], ["N", 0.7202, 0.2768, 0.4129], ["O", 0.759, 0.1732, 0.629], ["O", 0.8384, 0.135, 0.831], ["O", 0.4193, 0.958, 0.0031], ["O", 0.4433, 0.1187, 0.191], ["Ta", 0.0696, 0.6297, 0.5531]]}, "structure_after_r2scan": {"lattice_angstrom": [[11.008, -0.069, -0.052], [-0.069, 11.078, -0.171], [-0.052, -0.171, 10.928]], "sites_fractional": [["O", 0.9179, 0.3803, 0.822], ["Hf", 0.1035, 0.4625, 0.2894], ["Hf", 0.1925, 0.4929, 0.7813], ["Hf", 0.7644, 0.8765, 0.119], ["O", 0.1498, 0.3295, 0.875], ["O", 0.6019, 0.7527, 0.4319], ["O", 0.2342, 0.0018, 0.1474], ["Hf", 0.0128, 0.3902, 0.9957], ["Hf", 0.9702, 0.9953, 0.8624], ["Ta", 0.5092, 0.8197, 0.91], ["O", 0.6289, 0.4314, 0.7612], ["O", 0.1391, 0.0615, 0.9433], ["Hf", 0.7888, 0.1814, 0.0103], ["Ta", 0.2178, 0.1764, 0.8101], ["O", 0.9788, 0.5179, 0.1396], ["O", 0.2704, 0.2669, 0.673], ["O", 0.4074, 0.5874, 0.3184], ["O", 0.6331, 0.106, 0.9145], ["Hf", 0.6283, 0.3021, 0.5899], ["N", 0.6049, 0.4798, 0.4859], ["Ta", 0.784, 0.5391, 0.0836], ["Hf", 0.3179, 0.7228, 0.4482], ["O", 0.1094, 0.447, 0.6168], ["O", 0.4731, 0.7615, 0.0992], ["O", 0.2567, 0.1245, 0.4653], ["O", 0.1301, 0.3255, 0.1493], ["O", 0.0473, 0.1375, 0.7529], ["O", 0.5041, 0.6593, 0.8573], ["O", 0.1863, 0.6601, 0.7014], ["Hf", 0.0676, 0.6822, 0.0742], ["N", 0.7132, 0.6697, 0.6722], ["O", 0.935, 0.7535, 0.4974], ["Ta", 0.2091, 0.8578, 0.688], ["O", 0.1573, 0.7836, 0.5254], ["O", 0.5257, 0.3291, 0.9683], ["O", 0.8001, 0.8469, 0.3079], ["O", 0.2987, 0.8392, 0.8415], ["Hf", 0.8536, 0.7981, 0.6585], ["O", 0.6671, 0.1758, 0.1416], ["O", 0.1879, 0.5855, 0.4309], ["N", 0.5109, 0.0108, 0.4034], ["O", 0.9441, 0.6269, 0.6891], ["Ta", 0.6623, 0.9214, 0.4054], ["O", 0.481, 0.2608, 0.4753], ["O", 0.8527, 0.7154, 0.1171], ["O", 0.3406, 0.8056, 0.2946], ["Hf", 0.9124, 0.2475, 0.6969], ["O", 0.8191, 0.4031, 0.6037], ["O", 0.8173, 0.3693, 0.0475], ["Hf", 0.6782, 0.0393, 0.7423], ["O", 0.7323, 0.9241, 0.5703], ["N", 0.0431, 0.8851, 0.7223], ["Ta", 0.224, 0.9015, 0.9965], ["O", 0.854, 0.0087, 0.039], ["O", 0.6286, 0.5432, 0.0302], ["O", 0.6115, 0.9185, 0.2116], ["O", 0.1972, 0.5666, 0.181], ["O", 0.5133, 0.3419, 0.2505], ["O", 0.1024, 0.5489, 0.9335], ["Hf", 0.1114, 0.1463, 0.1286], ["O", 0.4174, 0.6395, 0.5789], ["O", 0.0022, 0.1087, 0.2583], ["O", 0.9766, 0.2051, 0.0164], ["O", 0.3421, 0.1764, 0.9249], ["O", 0.8122, 0.9127, 0.7967], ["Hf", 0.795, 0.4439, 0.4153], ["Hf", 0.4955, 0.162, 0.0207], ["Hf", 0.1766, 0.2711, 0.5185], ["Ta", 0.5849, 0.6397, 0.5551], ["O", 0.7473, 0.0642, 0.3532], ["Hf", 0.4278, 0.9333, 0.2037], ["O", 0.8482, 0.5783, 0.9281], ["O", 0.9676, 0.5467, 0.4174], ["Hf", 0.9002, 0.701, 0.3169], ["O", 0.5492, 0.9077, 0.7723], ["Hf", 0.3977, 0.0609, 0.5532], ["O", 0.265, 0.032, 0.7073], ["O", 0.0501, 0.8512, 0.9812], ["Hf", 0.5853, 0.1787, 0.3113], ["O", 0.9999, 0.2106, 0.5277], ["O", 0.5371, 0.1385, 0.6619], ["Hf", 0.4391, 0.4186, 0.3815], ["N", 0.2423, 0.7541, 0.0691], ["O", 0.3947, 0.5274, 0.0373], ["O", 0.353, 0.8804, 0.5597], ["O", 0.7713, 0.5572, 0.2697], ["O", 0.9403, 0.3452, 0.3256], ["O", 0.3665, 0.463, 0.7975], ["Ta", 0.3588, 0.6446, 0.1541], ["O", 0.0516, 0.7421, 0.2486], ["O", 0.6641, 0.8294, 0.9766], ["O", 0.2439, 0.3669, 0.3818], ["Hf", 0.8904, 0.1818, 0.3801], ["Ta", 0.5046, 0.4804, 0.9001], ["Hf", 0.8019, 0.5233, 0.7564], ["N", 0.7219, 0.28, 0.41], ["O", 0.7573, 0.1753, 0.6271], ["O", 0.8365, 0.1362, 0.829], ["O", 0.4209, 0.9574, 0.0077], ["O", 0.4438, 0.1184, 0.1909], ["Ta", 0.0681, 0.6308, 0.5577]]}, "run_times": ["r²SCAN and HSE06 on the channel's crystal in our DFT code (4 atoms): 11 s on 16 vCPUs (Intel Xeon).", "melt, quench and vibrations of the glass with PET-MAD, 6 runs (101 atoms): 1,751 to 3,455 s each on 4 vCPUs (AMD EPYC).", "r²SCAN relaxation of the glass in our DFT code, 6 runs (101 atoms): 184 to 347 s each on 16 vCPUs (Intel Xeon).", "levels of the glass in our DFT code, once with HSE06 and twice with dielectric-dependent PBE0, 6 runs (101 atoms): 477 to 1,176 s each on 16 vCPUs (Intel Xeon).", "melt and quench of the insulator on the channel with PET-MAD, 10 runs (280 atoms): 1,127 to 1,305 s each on 16 vCPUs (AMD EPYC).", "r²SCAN relaxation of the stack in our DFT code, 10 runs (370 atoms): 447 to 1,596 s each on 16 vCPUs (Intel Xeon)."]}